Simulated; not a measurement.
{"formula": "Sr5CaBi4", "space_group": "C2/m", "property": "optical response and colour of a metal", "method": {"name": "r²SCAN+rVV10", "program": "dft", "known_error": "In our tests on 21 metals, its reflectance near 633 nm missed the measured one by 4 percentage points in the median, but by 19 to 28 in copper, TiN and AuAl₂, and in an earlier test by 38 in VN."}, "notes": ["The spectrum is that of independent particles, without local fields or spin–orbit coupling. The free electrons' damping isn't calculated, but taken as 0.1 eV. The transitions between bands are smeared by 0.1 eV, and their lifetimes, which would smooth peaks and dips, are left out.", "A reflectance is a flat surface's at normal incidence, and the colour is that of its mirror reflection in daylight. They and ε are means over polarisations. The film is free-standing and has that mean ε, and the sunlight is AM1.5G. The sphere is far smaller than the wavelength, and a value for a range is a mean over photon energy.", "The remaining notes are on the crystal's structure and ground state.", "The ground state's two gaps alone don't show whether spin–orbit coupling has inverted the bands."], "caution": "Some of these results are doubtful; see the notes after them.", "structure": {"cell": {"a": 17.877, "b": 5.36, "c": 8.289, "beta": 91.76}, "sites": [["Sr", "2a", 0, 0, 0], ["Sr", "4i", 0.3382, 0, 0.9928], ["Sr", "4i", 0.3425, 0, 0.516], ["Ca", "2c", 0, 0, 0.5], ["Bi", "4i", 0.1885, 0, 0.2481], ["Bi", "4i", 0.4813, 0, 0.2562]], "relaxed_in": "r²SCAN+rVV10", "starting_structure": "a calculated one from the Alexandria database"}, "values": {"unscreened_plasma_energy_of_free_electrons_eV": null, "polarisation_of_plasmon_and_onset": "none, as they are those of the mean ε", "lowest_plasmon_eV": null, "interband_onset_eV": null, "reflectance_percent": {"450 nm": 39, "550 nm": 38, "633 nm": 37, "650 nm": 37}, "permittivity_at_633_nm": {"ε1": 13, "ε2": 7.7}, "interband_ε2": {"0.5 eV": 1.9, "0.75 eV": 1.3, "1 eV": 1.6, "1.25 eV": 2.1, "1.5 eV": 2.6, "2 eV": 7.9, "3 eV": 14, "5 eV": 7.3}, "colour_CIELAB": {"L*": 68, "a*": -1, "b*": -2, "C*": 2}, "sunlight_absorbed_by_an_opaque_piece_percent": 66, "daylight_through_a_10_nm_film_percent": 38, "width_of_hyperbolic_range_eV": 0.0, "absorption_of_a_small_sphere_in_water_um2_per_um3": {"400 to 700 nm": 9.6, "700 to 1350 nm": 1.5}, "mean_interband_ε2_from_800_to_2500_nm": 1.8}, "ground_state": {"method": "r²SCAN+rVV10", "program": "dft", "energy_above_hull_meV_per_atom": 89, "magnetic_order": "none"}, "notes_on_the_results": {"notes": ["In this method it is a semimetal, whose few free carriers depend on how the Fermi level is smeared. Their plasma energy comes out about 0.4 eV (0.7 along c, 0.3 along b and 0.3 perpendicular to the bc plane), which is too rough to count as a value, and the plasmon gets none either.", "Up to 8 eV, the mean ε₂ of the transitions between bands has a local peak of 14 at 3.0 eV. It is already over 1 at 0.3 eV, the lowest energy that is looked at, so no onset is given.", "At 633 nm, depending on the polarisation, the reflectance runs from 35 to 39%, a contrast of 4 points.", "The absorption of a small sphere of it in water has no strong, clear peak between 0.5 and 5 eV, but rises to 71 μm² per μm³ by 5 eV. The sphere's plasmon needs ε₁ near −3.5 and a small ε₂.", "From 3.41 eV to 4.31 eV, ε₁ is negative for one polarisation and positive for another, and that is the widest of several such stretches. But to count as hyperbolic it has to be larger in size than ε₂ in both, and no such range is 0.05 eV wide. Within that stretch it comes nearest at 4.17 eV, where ε is −1.1 + 8.5i at 12° from a and 1.2 + 9.5i along b.", "The remaining notes are on the crystal's structure and ground state.", "The ground state's bands, in r²SCAN+rVV10, touch or overlap only slightly, and that functional can close a real gap."]}, "run_times": {"this_property": ["r²SCAN+rVV10 single point with independent-particle optics (10 atoms, 162 k-points, 195 bands, k·p interpolation between the k-points): 65 s on 16 vCPUs (AMD EPYC)."]}}